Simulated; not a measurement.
{"formula": "MnAu4Zn3", "space_group": "P4/mmm", "property": "magnetic moments under pressure", "method": {"name": "r²SCAN, from cells of slightly less and more volume with the shape and atoms relaxed, at 0 K", "program": "dft", "known_error": "In our tests of r²SCAN on three strongly magnetic metals, the net moment's fall with pressure was within 12% of the measured one in two of them, but three times too small in YFe₂, and in 29 crystals whose d ln m/d ln V was 1 or more, another meta-GGA found no magnetic order in half, and typically differed by a factor of two in the rest."}, "notes": ["The values leave out spin–orbit coupling.", "The remaining notes are on the crystal's structure and ground state.", "r²SCAN can give a metal moments that are too large, or that the real one lacks, and can choose the wrong order."], "caution": "The crystal's structure or ground state is in some doubt; see the notes after the results.", "structure": {"cell": {"a": 3.143, "c": 12.834}, "sites": [["Mn", "1a", 0, 0, 0], ["Au", "2h", 0.5, 0.5, 0.1303], ["Au", "2h", 0.5, 0.5, 0.3769], ["Zn", "1b", 0, 0, 0.5], ["Zn", "2g", 0, 0, 0.2527]], "relaxed_in": "r²SCAN", "starting_structure": "a calculated one from the Alexandria database"}, "values": {"log_moment_slope_with_log_volume": 0.31, "hydrostatic_bulk_modulus_GPa": 131}, "ground_state": {"method": "r²SCAN", "program": "dft", "energy_above_hull_meV_per_atom": 11, "magnetic_order": "ferromagnetic", "kind_of_order_is_decided_in_this_method": false}, "notes_on_the_results": {"notes": ["With 2% less and more volume (steps of 0.02 in ln V), and the shape and atoms relaxed, in the same magnetic order, the pressure changes by +2.76 and −2.48 GPa, which is a bulk modulus of 131 GPa. Each 1% of volume changes a by 0.34% and c by 0.32%.", "The integral of the spin density's size, which is 0.59 μB per atom, changes by −0.62% when squeezed and by +0.61% when stretched, so d ln m/d ln V is 0.31. The net moment changes by −0.023 and +0.023 μB per formula unit.", "The remaining notes are on the crystal's structure and ground state.", "The magnetic order is undecided, since the lowest states are too close to rank with confidence."]}, "run_times": {"this_property": ["r²SCAN relaxation in a fixed cell, 7 runs (8 atoms, 676 k-points, spin-polarised): from 8 s (2 steps) to 36 s (3 steps) on 16 vCPUs, summing to 1.9 min."]}}